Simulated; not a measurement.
{"formula": "Co4(C2O4)(PO4)2·2H2O", "space_group": "P2_1/c", "property": "refractive index and optical absorption", "method": {"name": "r²SCAN+U+rVV10 by independent particles, moved to HSE06's gap, without excitons, local fields, phonons or spin–orbit coupling", "program": "dft", "known_error": "We have no test on magnets, and in our tests on 54 other crystals with direct gaps over 1.2 eV, it missed the refractive index measured below the gap by 3% on average."}, "notes": ["In a magnet one shift for all transitions is crude, and those within an ion's own shell, which colour many such crystals, are missing.", "The onsets share the error of HSE06's gap. In our tests on 44 magnetic insulators of 3d metals, HSE06 missed the measured gap, mostly an edge of absorption, by 0.7 eV on average, and was usually too wide.", "Coordinates of k are in the reciprocal axes of the conventional cell.", "The remaining notes are on the crystal's structure and ground state.", "In our tests on oxides, the gap in r²SCAN with a U missed measured ones by 0.5 eV on average, and was about as often too wide as too narrow.", "r²SCAN+U+rVV10 can choose the wrong magnetic order, or give one to a crystal that really has none."], "values": {"refractive_index_at_long_wavelengths": 1.72, "electronic_permittivity": 2.94, "refractive_index_at_589_nm": 1.74, "refractive_index_at_589_nm_by_polarisation": {"at 6° from a": 1.7, "along b": 1.72, "nearly perpendicular to the ab plane": 1.79}, "birefringence_at_long_wavelengths": 0.086, "birefringence_at_589_nm": 0.093, "abbe_number": 46, "onset_of_direct_absorption_at_1_per_μm_eV": 4.38, "onset_above_band_gap_eV": 0.12, "onset_of_direct_absorption_at_10_per_μm_eV": 5.65, "direct_absorption_at_589_nm_per_μm": 0, "efficiency_of_an_ideal_solar_cell_0.5_μm_thick_by_direct_absorption_percent": 0.0}, "structure": {"cell": {"a": 7.822, "b": 4.757, "c": 15.298, "beta": 115.88}, "sites": [["Co", "4e", 0.0678, 0.0322, 0.3603], ["Co", "4e", 0.3877, 0.5299, 0.3026], ["H", "4e", 0.1341, 0.7362, 0.5161], ["H", "4e", 0.2901, 0.5268, 0.035], ["C", "4e", 0.432, 0.1236, 0.9926], ["P", "4e", 0.188, 0.5275, 0.6867], ["O", "4e", 0.0357, 0.6387, 0.5905], ["O", "4e", 0.1444, 0.6732, 0.767], ["O", "4e", 0.1847, 0.2056, 0.6919], ["O", "4e", 0.2109, 0.6682, 0.9879], ["O", "4e", 0.3314, 0.1994, 0.9058], ["O", "4e", 0.3879, 0.6406, 0.7092], ["O", "4e", 0.4325, 0.2322, 0.0671]], "relaxed_in": "r²SCAN+U+rVV10 (U = 2.3 eV on Co)", "starting_structure": "a measured one from the Crystallography Open Database"}, "ground_state": {"method": "r²SCAN+U+rVV10", "program": "dft", "energy_above_hull_meV_per_atom": 36, "magnetic_order": "antiferromagnetic"}, "notes_on_the_results": {"notes": ["Every transition is moved up by 1.07 eV, which makes the least direct gap 4.26 eV, as in HSE06. That is also its band gap.", "The transition across r²SCAN+U+rVV10's least direct gap, at the zone-boundary point k = (0.5, 0.5, 0), is weak: its Kane energy 2|p|²/m is 0.02 eV, as a mean over polarisations. That is summed over the 2 transitions within about 0.03 eV of the lowest. No transition at that point up to 3.0 eV higher has a mean Kane energy of 1 eV.", "Some polarisation reaches 1 per μm at 4.28 eV, and at 4.50 eV all of them do, a spread of 0.22 eV. The first polarisation lies at 40° from c and the last along b, 90° apart.", "Up to 11 eV, the mean ε₂, smoothed by 0.1 eV, has a peak of 1.4 at 7.3 eV."]}, "run_times": {"this_property": ["HSE06 single point with band energies (52 atoms, 12 k-points, bands at 7 k-points, spin-polarised): 4.2 min on 16 vCPUs (AMD EPYC).", "r²SCAN+U+rVV10 single point with independent-particle optics (52 atoms, 80 k-points, 339 bands, k·p interpolation between the k-points, spin-polarised): 3.8 min on 16 vCPUs (AMD EPYC).", "r²SCAN+U+rVV10 single point with independent-particle optics (52 atoms, 80 k-points, 1 k-point for the optics, 113 empty bands, spin-polarised): 8.5 min on 16 vCPUs (AMD EPYC).", "Together these used 4.4 vCPU-hours."]}}